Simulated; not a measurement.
{"formula": "Ni9GaSb2", "space_group": "P4/mmm", "property": "optical response and colour of a metal", "method": {"name": "r²SCAN", "program": "dft", "known_error": "In our tests on 21 metals, its reflectance near 633 nm missed the measured one by 4 percentage points in the median, but by 19 to 28 in copper, TiN and AuAl₂, and in an earlier test by 38 in VN."}, "notes": ["The spectrum is that of independent particles, without local fields or spin–orbit coupling. The free electrons' damping isn't calculated, but taken as 0.1 eV. The transitions between bands are smeared by 0.1 eV, and their lifetimes, which would smooth peaks and dips, are left out.", "A reflectance is a flat surface's at normal incidence, and the colour is that of its mirror reflection in daylight. They and ε are means over polarisations. The film is free-standing and has that mean ε, and the sunlight is AM1.5G. The sphere is far smaller than the wavelength, and a value for a range is a mean over photon energy.", "The lowest plasmon is taken as the first energy at which ε₁ rises through zero with an ε₂ under 2, or under 5 if that zero is sharp. The strongest peak of energy loss can lie far higher. Over 8 eV ε₁ often grazes zero, so the plasmon can be many eV wide, and another zero could have counted. Its energy hasn't been tested against measurement."], "values": {"unscreened_plasma_energy_of_free_electrons_eV": 2.46, "least_unscreened_plasma_energy_over_polarisations_eV": 2.01, "polarisation_of_plasmon_and_onset": "across c", "lowest_plasmon_eV": 17.13, "interband_onset_eV": null, "reflectance_percent": {"450 nm": 51, "550 nm": 63, "633 nm": 69, "650 nm": 69}, "permittivity_at_633_nm": {"ε1": -14, "ε2": 23}, "interband_ε2": {"0.5 eV": 30, "0.75 eV": 54, "1 eV": 62, "1.25 eV": 58, "1.5 eV": 46, "2 eV": 21, "3 eV": 9.1, "5 eV": 8.9}, "plasmonic_quality_−ε1/ε2_at_633_nm": 0.59, "colour_CIELAB": {"L*": 84, "a*": 0, "b*": 11, "C*": 11}, "sunlight_absorbed_by_an_opaque_piece_percent": 36, "daylight_through_a_10_nm_film_percent": 25, "width_of_hyperbolic_range_eV": 0.0, "absorption_of_a_small_sphere_in_water_um2_per_um3": {"400 to 700 nm": 20, "700 to 1350 nm": 2.9}, "mean_interband_ε2_from_800_to_2500_nm": 54}, "structure": {"cell": {"a": 3.652, "c": 10.837}, "sites": [["Ni", "1a", 0, 0, 0], ["Ni", "2e", 0, 0.5, 0.5], ["Ni", "2g", 0, 0, 0.3319], ["Ni", "4i", 0, 0.5, 0.1579], ["Ga", "1c", 0.5, 0.5, 0], ["Sb", "2h", 0.5, 0.5, 0.326]], "relaxed_in": "r²SCAN", "starting_structure": "a calculated one from the Alexandria database"}, "ground_state": {"method": "r²SCAN", "program": "dft", "energy_above_hull_meV_per_atom": 13, "magnetic_order": "none"}, "notes_on_the_results": {"notes": ["The free electrons' plasma energy is 2.46 eV (2.6 across c and 2.0 along c). The plasmon is given for light polarised across c, where the crystal conducts best. That polarisation's ε₁ first rises through zero at 0.34 eV, but with an ε₂ of 40 that is too damped to count as a plasmon. The lowest zero that is sharp, or has little loss, is the plasmon at 17.13 eV.", "Up to 8 eV, the mean ε₂ of the transitions between bands has local peaks of 72 at 0.9 eV and 11 at 4.0 eV. For light polarised across c, the ε₂ of the transitions between bands is already over 1 at 0.3 eV, the lowest energy that is looked at, so no onset is given. A clear window, in which it stays under 1 just above the plasmon, is looked for only where the plasmon lies under 5 eV.", "Between 0.5 and 5 eV, a small sphere of it in water absorbs with its most prominent peak at 3.19 eV, where its cross-section for each volume is 36 μm² per μm³ and ε is −0.44 + 8.0i. By 5 eV that cross-section has risen further, to 48. The sphere's plasmon needs ε₁ near −3.5 and a small ε₂.", "From 4.98 eV to 5.58 eV, ε₁ is negative for one polarisation and positive for another. But to count as hyperbolic it has to be larger in size than ε₂ in both, and no such range is 0.05 eV wide. Within that stretch it comes nearest at 5.19 eV, where ε is 1.2 + 8.7i across c and −1.2 + 9.2i along c."]}, "run_times": {"this_property": ["r²SCAN single point with independent-particle optics (12 atoms, 392 k-points, 198 bands, k·p interpolation between the k-points): 3.3 min on 4 vCPUs (AMD EPYC)."]}}